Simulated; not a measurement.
{"formula": "GaAlAs2", "space_group": "P-4m2", "property": "surface energy and band edges", "of": {"face": "(1 0 0)", "terminations": ["GaAs, with AlAs at 2.01 Å beneath it as cut", "AlAs, with GaAs at 2.01 Å beneath it as cut"]}, "method": {"name": "r²SCAN on a slab, with HSE06 for the band edges that are marked so", "program": "dft", "known_error": "In our tests on ten faces, ionisation energies were on average 0.4 eV off in HSE06 and 0.8 in r²SCAN, and up to 1.1 and 1.7 too low (MgO), and seven faces' affinities 0.3 and 0.4 eV off on average, and up to 0.9 and 1.2; the surface energy is untested."}, "notes": ["The band edges are the crystal's own, and leave out the face's states in the gap, which either side may hold.", "The cut breaks 4.4 Al–As (2.45 Å) and 4.4 Ga–As (2.46 Å) bonds per nm², for the two new faces together.", "The slab's two sides differ, so its energy and stress are their means, and any pair of numbers is in the order of the terminations.", "The slab is bare and stoichiometric. A learned potential (PET-OMat) chose its cut and starting positions, from which r²SCAN relaxed it, with its middle held. A reconstruction may have been missed.", "The remaining notes are on the crystal's structure and ground state.", "The gap in r²SCAN is typically 20 to 30% too narrow, by our tests."], "values": {"mean_surface_energy_J_per_m2": 0.78, "ionisation_energy_eV": [5.41, 5.3], "electron_affinity_eV": [3.94, 3.84], "ionisation_energy_hse06_eV": [5.59, 5.5], "electron_affinity_hse06_eV": [3.74, 3.65], "empty_surface_states_below_conduction_bottom_eV": 0.22, "mean_tensile_surface_stress_averaged_over_directions_N_per_m": 0.6, "outer_atoms_move_out_from_slab_middle_A": [{"Ga": -0.48, "As": 0.21}, {"Al": -0.44, "As": 0.22}]}, "structure": {"cell": {"a": 4.013, "c": 5.668}, "sites": [["Ga", "1a", 0, 0, 0], ["Al", "1c", 0.5, 0.5, 0.5], ["As", "2g", 0, 0.5, 0.2507]], "relaxed_in": "r²SCAN", "starting_structure": "an ordered model of a disordered alloy, made by putting other elements into a structure from the Materials Project or the Crystallography Open Database and relaxing it with the learned potential PET-OMat", "slab": {"atoms": 24, "thickness_A": 24.1, "surface_cell": {"a": 4.01, "b": 5.67, "gamma": 90.0}}}, "ground_state": {"method": "r²SCAN", "program": "dft", "energy_above_hull_meV_per_atom": 4, "magnetic_order": "none"}, "run_times": {"this_property": ["The learned potential PET-OMat, first guess at the structure, which DFT may not use (4 atoms): 8 s on 4 vCPUs (Intel Xeon).", "The learned potential PET-OMat, screening and relaxations of candidate slabs, 3 runs (at most 128 atoms): from 24 s (1 face) to 1.9 min (12 faces) on 16 vCPUs (Intel Xeon), summing to 2.7 min.", "r²SCAN single point, 12 runs: from 6 s (4 atoms, 120 k-points) to 51 s (28 atoms, 12 k-points, cell with vacuum) on 4 vCPUs (AMD EPYC), summing to 4.4 min.", "r²SCAN single point (40 atoms, 12 k-points, cell with vacuum): 26 s on 16 vCPUs (Intel Xeon).", "r²SCAN relaxation in a fixed cell, 6 runs (cell with vacuum): from 10 s (32 atoms, 9 k-points, 2 steps) to 25 s (40 atoms, 6 k-points, 5 steps) on 16 vCPUs, summing to 1.7 min.", "r²SCAN single point with band energies, 3 runs (cell with vacuum): from 27 s (32 atoms, 16 k-points, bands at 17 k-points) to 52 s (40 atoms, 12 k-points, bands at 22 k-points) on 16 vCPUs (AMD EPYC), summing to 1.9 min.", "r²SCAN single point with band energies, 2 runs (4 atoms, bands at 1 k-point): 5 s (72 k-points) and 6 s (245 k-points) on 4 vCPUs (AMD EPYC).", "HSE06 single point with band energies (4 atoms, 245 k-points, bands at 2 k-points): 19 s on 16 vCPUs (AMD EPYC).", "HSE06 single point, 3 runs (cell with vacuum): from 68 s (16 atoms, 9 k-points) to 5.6 min (28 atoms, 6 k-points) on 16 vCPUs (AMD EPYC), summing to 8.7 min.", "Together these used 4.5 vCPU-hours.", "These runs were for 3 cuts of its faces together."]}}